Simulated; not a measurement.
{"formula": "YNiF5", "space_group": "C2/c", "property": "relaxed structure and formation energy", "method": {"name": "r²SCAN+U (U = 2.4 eV on Ni)", "program": "dft", "known_error": "On oxides and halides with a U in our tests, it missed measured formation enthalpies by 0.03 eV per atom and volumes by 1% on average. Its competing phases and elements may have used one too. Put on one zero, their energies agreed within 0.13 meV per atom in nine of ten, but about one magnetic run in fifty ended in another state."}, "notes": ["A learned potential took the relaxation's first steps, and DFT finished it. No distortion of lower symmetry was looked for, except any that an order of spins or orbitals brings, so the crystal may be unstable against one.", "The hull is built from a list of measured and predicted phases of these elements, in the same method. Most of those were relaxed by a learned potential and then loosely by DFT, which in a few left the potential's cell as it was.", "The energies of the metals with a U, and of O₂, F₂ and Cl₂, each have a shift that is fitted to measured formation enthalpies.", "In our tests on fluorides of Cr and Co, the method favoured the metal's higher valence by about 0.2 eV per metal atom, which bears on the energy above the hull.", "A label such as F1 counts that element's sites, in the structure's order.", "The formation energy is relative to hcp Y (ferromagnetic in r²SCAN, unlike the real metal; the moments lower that metal by about 40 meV per Y atom), Ni's fitted energy and F₂'s fitted energy.", "In our tests on five chlorides and bromides, the gap in r²SCAN with a U was up to 1.5 eV too narrow. We have tested no fluoride, whose gap may be several eV too narrow.", "r²SCAN+U can choose the wrong magnetic order, or give one to a crystal that really has none."], "structure": {"cell": {"a": 8.955, "b": 6.537, "c": 7.511, "beta": 114.64}, "sites": [["Y", "4e", 0, 0.4449, 0.25], ["Ni", "4a", 0, 0, 0], ["F", "4e", 0, 0.1017, 0.25], ["F", "8f", 0.0104, 0.3099, 0.9655], ["F", "8f", 0.2398, 0.026, 0.6242]], "relaxed_in": "r²SCAN+U (U = 2.4 eV on Ni)", "before_relaxation": {"source": "a calculated one from the Alexandria database", "space_group": "C2/c", "cell": {"a": 9.032, "b": 6.614, "c": 7.589, "beta": 114.61}, "sites": [["Y", "4e", 0, 0.4454, 0.25], ["Ni", "4a", 0, 0, 0], ["F", "4e", 0, 0.1026, 0.25], ["F", "8f", 0.0097, 0.3101, 0.9653], ["F", "8f", 0.2399, 0.0248, 0.6239]]}}, "values": {"formation_energy_eV_per_atom": -3.493, "energy_above_hull_meV_per_atom": 69, "band_gap_eV": 5.27, "gap_is_direct": false, "least_direct_gap_eV": 5.31, "density_g_per_cm3": 4.03, "volume_Å3_per_atom": 14.27, "magnetic_order": "antiferromagnetic", "kind_of_order_is_decided_in_this_method": true, "net_moment_μB_per_formula_unit": 0.0, "dimensions_of_bonding": 3, "is_polar": false, "nearest_neighbours_Å": {"Ni–F": 1.96, "Y–F": 2.13}, "neighbours": {"Y": "7 F at 2.13 to 2.35 Å [distorted YF₇ pentagonal bipyramid]", "Ni": "6 F (2 at 1.96, 2 at 1.99 and 2 at 2.05 Å) [NiF₆ octahedron, angles 79 to 101°]", "F1": "2 Ni at 1.99 Å (141° apart) and 1 Y at 2.24 Å", "F2": "1 Ni at 2.05 Å and 2 Y at 2.25 and 2.35 Å", "F3": "1 Ni at 1.96 Å and 1 Y at 2.13 Å"}, "shortest_distances_of_other_pairs_Å": {"Y–Ni": 3.46, "Ni–Ni": 3.76, "Y–Y": 3.82}, "lowest_mixture_of_other_formulas": [{"formula": "YF3", "space_group": "Pnma", "share_of_atoms": 0.571, "formation_energy_eV_per_atom": -4.502, "structure_is_from": "the Materials Project"}, {"formula": "NiF2", "space_group": "P4_2/mnm", "share_of_atoms": 0.429, "formation_energy_eV_per_atom": -2.309, "structure_is_from": "the Materials Project"}], "energy_above_that_mixture_meV_per_atom": 69}, "notes_on_the_results": {"notes": ["Through its 7 F, Y shares edges with 2 Y and 2 Ni, and corners with 4 Ni. Through its 6 F, Ni shares edges with 2 Y, and corners with 4 Y and 2 Ni (Ni–F–Ni 141°).", "Learned potentials relaxed some other structures of this formula and put them higher, and DFT didn't calculate them. The nearest is in space group Immm, and is estimated to lie about 230 meV per atom higher.", "The relaxed crystal is itself among the listed phases, one from Alexandria.", "Occupations of the d shells' natural orbitals, out of 1 for each spin, with U = 2.4 eV on Ni: Ni, majority 1.00 × 5 and minority 1.00 × 3, 0.11, 0.09.", "The band gap is indirect, from the zone-boundary point k = (0.5, 0.5, 0) to the zone-boundary point k = (0, 0, 0.5). The least direct gap lies at the zone-boundary point k = (1, 0, 0). Here k is in the reciprocal axes of the conventional cell."]}, "run_times": {"relaxation_and_ground_state": ["The learned potential PET-OMat, first guess at the structure, which DFT may not use (14 atoms): 14 s on 4 vCPUs (AMD EPYC).", "r²SCAN+U single point, 6 runs (14 atoms): from 8 s (48 k-points, light settings) to 15 s (48 k-points, spin-polarised) on 4 vCPUs (AMD EPYC), summing to 76 s.", "r²SCAN+U single point, 8 runs (spin-polarised): from 9 s (28 atoms, 24 k-points, light settings) to 19 s (14 atoms, 243 k-points) on 16 vCPUs (AMD EPYC), summing to 1.7 min.", "r²SCAN+U relaxation (14 atoms, 48 k-points, spin-polarised, 5 steps): 14 s on 16 vCPUs (AMD EPYC).", "r²SCAN+U single point with band energies, 2 runs (14 atoms, 243 k-points, spin-polarised): 29 s (bands at 119 k-points) and 34 s (bands at 185 k-points) on 16 vCPUs (AMD EPYC).", "Together these used 54 vCPU-minutes."]}}